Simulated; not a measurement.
{"formula": "Sr4AgIn3", "space_group": "P4/mmm", "property": "optical response and colour of a metal", "method": {"name": "r²SCAN", "program": "dft", "known_error": "In our tests on 21 metals, its reflectance near 633 nm missed the measured one by 4 percentage points in the median, but by 19 to 28 in copper, TiN and AuAl₂, and in an earlier test by 38 in VN."}, "notes": ["The spectrum is that of independent particles, without local fields or spin–orbit coupling. The free electrons' damping isn't calculated, but taken as 0.1 eV. The transitions between bands are smeared by 0.1 eV, and their lifetimes, which would smooth peaks and dips, are left out.", "A reflectance is a flat surface's at normal incidence, and the colour is that of its mirror reflection in daylight. They and ε are means over polarisations. The film is free-standing and has that mean ε, and the sunlight is AM1.5G. The sphere is far smaller than the wavelength, and a value for a range is a mean over photon energy. The dip is the lowest clear local minimum from 390 to 750 nm, and its place is only rough.", "The lowest plasmon is taken as the first energy at which ε₁ rises through zero with an ε₂ under 2, or under 5 if that zero is sharp. The strongest peak of energy loss can lie far higher. Over 8 eV ε₁ often grazes zero, so the plasmon can be many eV wide, and another zero could have counted. Its energy hasn't been tested against measurement."], "values": {"unscreened_plasma_energy_of_free_electrons_eV": 4.72, "least_unscreened_plasma_energy_over_polarisations_eV": 3.97, "polarisation_of_plasmon_and_onset": "across c", "lowest_plasmon_eV": 9.96, "interband_onset_eV": null, "reflectance_percent": {"450 nm": 56, "550 nm": 59, "633 nm": 63, "650 nm": 66}, "permittivity_at_633_nm": {"ε1": -7.5, "ε2": 8.9}, "dip_in_reflectance": {"wavelength_nm": 500, "reflectance_percent": 51}, "interband_ε2": {"0.5 eV": 48, "0.75 eV": 29, "1 eV": 16, "1.25 eV": 20, "1.5 eV": 13, "2 eV": 8.5, "3 eV": 5.6, "5 eV": 3.9}, "plasmonic_quality_−ε1/ε2_at_633_nm": 0.85, "colour_CIELAB": {"L*": 80, "a*": 4, "b*": 2, "C*": 4}, "sunlight_absorbed_by_an_opaque_piece_percent": 34, "daylight_through_a_10_nm_film_percent": 43, "width_of_hyperbolic_range_eV": 0.0, "absorption_of_a_small_sphere_in_water_um2_per_um3": {"400 to 700 nm": 33, "700 to 1350 nm": 6.5}, "mean_interband_ε2_from_800_to_2500_nm": 23}, "structure": {"cell": {"a": 3.99, "c": 16.353}, "sites": [["Sr", "2g", 0, 0, 0.1195], ["Sr", "2g", 0, 0, 0.3741], ["Ag", "1c", 0.5, 0.5, 0], ["In", "1d", 0.5, 0.5, 0.5], ["In", "2h", 0.5, 0.5, 0.2476]], "relaxed_in": "r²SCAN", "starting_structure": "a calculated one from the Alexandria database"}, "ground_state": {"method": "r²SCAN", "program": "dft", "energy_above_hull_meV_per_atom": 39, "magnetic_order": "none"}, "notes_on_the_results": {"notes": ["The free electrons' plasma energy is 4.72 eV (5.1 across c and 4.0 along c). The plasmon is given for light polarised across c, where the crystal conducts best. With the transitions between bands, the lowest plasmon lies at 9.96 eV, where that polarisation's ε₁ rises through zero and ε₂, with the free electrons' part, is 0.36.", "Up to 8 eV, the mean ε₂ of the transitions between bands has a local peak of 4.4 at 4.7 eV. For light polarised across c, the ε₂ of the transitions between bands is already over 1 at 0.3 eV, the lowest energy that is looked at, so no onset is given. A clear window, in which it stays under 1 just above the plasmon, is looked for only where the plasmon lies under 5 eV.", "Between 0.5 and 5 eV, a small sphere of it in water absorbs with its most prominent peak at 3.76 eV, where its cross-section for each volume is 104 μm² per μm³ and ε is −2.2 + 3.2i. The sphere's plasmon needs ε₁ near −3.5 and a small ε₂."]}, "run_times": {"this_property": ["r²SCAN single point with independent-particle optics (8 atoms, 256 k-points, 128-point k-mesh for the optics, 142 bands, k·p interpolation between the k-points): 3.0 min on 4 vCPUs (Intel Xeon)."]}}